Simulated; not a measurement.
{"formula": "AgSbSe", "space_group": "Pnma", "property": "band gap under pressure", "method": {"name": "r²SCAN+rVV10, from cells of slightly less and more volume with the shape and atoms relaxed, at 0 K", "program": "dft", "known_error": "In our tests of r²SCAN on nine mostly stiff crystals without moments, the gap's dE/d ln V was on average 1.0 eV from the measured one and its dE/dP 7 meV per GPa, though a soft crystal's error per GPa can be many times that."}, "notes": ["The remaining notes are on the crystal's structure and ground state.", "The ground state's two gaps alone don't show whether spin–orbit coupling has inverted the bands.", "r²SCAN+rVV10 puts Cu's and Ag's filled d levels too high, so such a compound's gap is typically 0.6 to 1.1 eV too narrow, and can close."], "caution": "Some of these results are doubtful; see the notes after them.", "values": {"gap_slope_with_pressure_meV_per_GPa": null, "gap_slope_with_log_volume_eV": null, "least_direct_gap_slope_with_log_volume_eV": -0.23, "hydrostatic_bulk_modulus_GPa": 46.6}, "structure": {"cell": {"a": 12.704, "b": 4.295, "c": 6.351}, "sites": [["Ag", "4c", 0.1727, 0.25, 0.0499], ["Sb", "4c", 0.0175, 0.25, 0.3522], ["Se", "4c", 0.3332, 0.25, 0.3134]], "relaxed_in": "r²SCAN+rVV10", "starting_structure": "a calculated one from the Alexandria database"}, "ground_state": {"method": "r²SCAN+rVV10", "program": "dft", "energy_above_hull_meV_per_atom": 70, "band_gap_eV": 0.14, "band_gap_with_spin_orbit_eV": 0.07, "magnetic_order": "none"}, "notes_on_the_results": {"notes": ["With 1% less and more volume (steps of 0.01 in ln V), and the shape and atoms relaxed, the pressure changes by +0.48 and −0.45 GPa, which is a bulk modulus of 46.6 GPa. Each 1% of volume changes a by 0.38%, b by 0.42% and c by 0.20%.", "The r²SCAN+rVV10 gap changes by −31 meV when squeezed and by +6 meV when stretched. Those make no single slope, as the bottom of the conduction bands moves to another k-point when stretched. The squeezed side alone gives a dE/d ln V of 3.11 eV and the stretched side 0.64, and neither counts as a result.", "The least direct gap changes by +2 meV when squeezed and by −3 meV when stretched, so its dE/d ln V is −0.23 eV and its dE/dP is 4.9 meV per GPa.", "A slope of under 1 eV in the volume is within the method's error, so even its sign is unsure.", "Spin–orbit coupling more than halves the gap in r²SCAN+rVV10, so these values, which leave it out, may be far off."]}, "run_times": {"this_property": ["r²SCAN+rVV10 relaxation in a fixed cell, 6 runs (12 atoms, 120 k-points): from 10 s (1 step) to 55 s (6 steps) on 16 vCPUs, summing to 2.5 min.", "r²SCAN+rVV10 single point with band energies, 3 runs (12 atoms, 64 k-points): from 8 s (bands at 101 k-points) to 24 s (bands at 102 k-points) on 16 vCPUs, summing to 42 s.", "Together these used 50 vCPU-minutes."]}}